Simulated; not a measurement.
{"formula": "Zr5Ru", "space_group": "P4/mmm", "property": "Bader charges", "method": {"name": "r²SCAN, with Bader's analysis of the density", "program": "our DFT code", "known_error": "In our tests on over 100 crystals, our DFT code's and VASP's mean charges of an element differed by 0.01 e in the median, and by about 0.3 e at most, in perchlorates, where our DFT code's match a calculation with all the electrons."}, "notes": ["Sites are numbered by element in the order of the structure's list, and are given only where an element's atoms differ by 0.05 e or more.", "A Bader charge is not an oxidation state: in a salt it's usually smaller, and in an alloy it also counts how the atoms share the space.", "Our own script averages the atoms' charges, and gives any maximum of the density on a bond between two like atoms of a non-metal or metalloid to those atoms.", "Electrons between the atoms, as in an electride, count as an atom's unless the density has a maximum there."], "structure": {"cell": {"a": 3.266, "c": 11.952}, "sites": [["Zr", "1a", 0, 0, 0], ["Zr", "2g", 0, 0, 0.3646], ["Zr", "2h", 0.5, 0.5, 0.1856], ["Ru", "1d", 0.5, 0.5, 0.5]], "relaxed_in": "r²SCAN", "starting_structure": "a calculated one from the Alexandria database"}, "values": {"mean_charges_e": {"Zr": 0.35, "Ru": -1.75}, "charges_of_unlike_sites_e": {"Zr1": -0.05, "Zr2": 0.92, "Zr3": -0.02}, "mean_basin_volumes_Å3": {"Zr": 20.8, "Ru": 23.3}}, "ground_state": {"method": "r²SCAN", "program": "our DFT code", "energy_above_hull_meV_per_atom": 45, "magnetic_order": "none"}, "run_times": {"this_property": ["Our DFT code, r²SCAN single point with Bader charges (6 atoms, 726 k-points): 13 s on 4 vCPUs (AMD EPYC)."]}}